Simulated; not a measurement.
{"formula": "Sc2Ge2O7", "space_group": "C2/m", "property": "point defect", "of": {"defect": "O vacancy", "site": ["O", "2c", 0, 0, 0.5]}, "method": {"name": "DD-RSH-CAM supercell at one k-point, with the atoms held where r²SCAN left them after a search in PBEsol, and corrected for its size", "program": "VASP 6.6.1, with our DFT code for the band gap and the permittivities, and pydefect 0.10.1 for the correction", "known_error": "Seven anion vacancies' levels were 0.2 eV from measured ones on average."}, "notes": ["In our tests on nine oxides of Zn, Cd or main-group metals, DD-RSH-CAM's gap was always wider than the measured one, by 0.7 eV on average. So this gap may be too wide, and levels may lie nearer one edge or both than is given.", "The remaining notes are on the crystal's structure and ground state.", "The gap in r²SCAN is typically 20 to 30% too narrow, by our tests."], "caution": "Some of these results are doubtful; see the notes after them.", "structure": {"cell": {"a": 6.569, "b": 8.696, "c": 4.921, "beta": 102.68}, "sites": [["Sc", "4g", 0, 0.3093, 0], ["Ge", "4i", 0.2369, 0, 0.4039], ["O", "2c", 0, 0, 0.5], ["O", "4i", 0.4128, 0, 0.7296], ["O", "8j", 0.2382, 0.1669, 0.2046]], "relaxed_in": "r²SCAN", "starting_structure": "a calculated one from the Open Quantum Materials Database"}, "values": {"host_band_gap_eV": 8.04, "stable_charges": null, "transition_levels": [{"charges": "+2/0", "above_valence_band_eV": 4.53, "below_conduction_band_eV": 3.51}, {"charges": "0/-2", "above_valence_band_eV": null, "below_conduction_band_eV": null}]}, "ground_state": {"method": "r²SCAN", "program": "our DFT code", "energy_above_hull_meV_per_atom": 11, "magnetic_order": "none"}, "notes_on_the_results": {"notes": ["The perfect crystal gains by a distortion that a defect or a carrier set off in another calculation, so it is probably unstable at 0 K, and these numbers are for the undistorted form.", "Charges from +2 to −2 were calculated, in a supercell of 66 atoms whose images lie 9.8 Å apart. There, at one mean-value k-point, away from Γ, VASP relaxed 15 defect structures with PBEsol, and then, with r²SCAN, the best at each charge that the defect held. A relaxation stops, often at its first step in the second functional, once it is predicted to gain under 4 meV more in the first or 8 meV in the second, and that gain is counted. One that runs out of steps may have up to 50 meV left. The size correction (after Kumagai and Oba) uses a static permittivity of 12 to 43 by axis. Of two sites it is on the one that is lowest at a charge of +2, by 1.39 eV in PBEsol. Its other charges were started only there, and on another site its levels may differ.", "VASP then ran DD-RSH-CAM on five of the defect's structures and on the perfect cell, with the atoms held. Those are the states that were stable in r²SCAN or might become so, and the hybrid hasn't tested any other charge. The valence-band top is the perfect cell's highest level, moved by r²SCAN's step from its k-point to the true top, and the gap of 8.0 eV is DD-RSH-CAM's by our DFT code. DD-RSH-CAM's share of exact exchange falls from 100% at short range to 28% at long range, which is the inverse of the crystal's electronic permittivity, and is half way between at 0.3 Å.", "The study in r²SCAN has these doubts. At a charge of −2, but for the move of the conduction-band bottom to HSE06's, electrons are bound hardly more deeply than in the perfect crystal, if at all, and may lie on the host. So that charge isn't counted. Whether a charge more negative than 0 is stable isn't known, since that turns on an energy that this method can't give. The hybrid ran only on its structures, so a level beside a charge of −2 isn't settled here either.", "As the Fermi level rises through the gap, the defect's charge seems to go from +2 to 0, then −2. (+2/0) lies 4.53 eV above the valence-band top and 3.51 eV below the conduction-band bottom. It takes more than one electron at once (negative U), and there the charge +1 lies 1.25 eV higher. (0/−2) isn't settled, and came out 6.74 eV above the valence-band top and 1.30 eV below the conduction-band bottom. It takes more than one electron at once (negative U), and there the charge −1 lies 0.28 eV higher.", "Counting from the valence-band top, the study from r²SCAN's energies, in HSE06's gap of 6.3 eV, has (+2/0) at 3.03 eV; (0/−2) at 5.04 eV. That puts (+2/0) 3.30 eV and (0/−2) 1.29 eV below HSE06's conduction-band bottom. Not all of that study's levels are settled.", "At a charge of +2, its 2 nearest Ge (at first 1.72 Å away) move about 0.45 Å outwards. At a charge of 0, its 2 nearest Ge (at first 1.72 Å away) move about 0.45 Å inwards. At a charge of −2, its 2 nearest Ge (at first 1.72 Å away) move about 0.3 Å inwards.", "At a charge of −2, DD-RSH-CAM leaves a force of 1.1 eV/Å, net of any in the perfect cell, on an atom, so that state might gain up to some tenths of an eV by relaxing.", "It didn't settle on every site, so a lower one may have been missed.", "The remaining notes are on the crystal's structure and ground state.", "The crystal lies 11 meV per atom above another structure of this formula, one from the Materials Project in space group Fd-3m."]}, "run_times": {"this_property": ["Our DFT code, r²SCAN DFPT permittivity and Born charges with their ground state (11 atoms, 80 k-points, further k-points of its own for the field's response): 8 s on 16 vCPUs (AMD EPYC).", "Our DFT code, RPA@r²SCAN dielectric matrix at one q-point with its ground state (11 atoms, 5 k-points, 1,231 empty bands, 150 eV screening cutoff): 15 s on 16 vCPUs (AMD EPYC).", "Our DFT code, DD-RSH-CAM single point (11 atoms, 48 k-points): 25 s on 16 vCPUs (AMD EPYC).", "Our DFT code, DD-RSH-CAM's screened stand-in single point with band energies (11 atoms, 48 k-points, bands at 2 k-points): 40 s on 16 vCPUs (AMD EPYC).", "Our DFT code, r²SCAN single point (11 atoms, 80 k-points): 5 s on 4 vCPUs (AMD EPYC).", "Our DFT code, HSE06 single point with band energies (11 atoms, 48 k-points, bands at 2 k-points): 27 s on 16 vCPUs (AMD EPYC).", "Our DFT code, r²SCAN single point with band energies (11 atoms, 144 k-points, bands at 4 k-points): 7 s on 4 vCPUs (AMD EPYC).", "Our DFT code, r²SCAN DFPT Γ-point phonons, permittivity and Born charges with their ground state (11 atoms, 80 k-points, further k-points of its own for the field's response): 20 s on 16 vCPUs (AMD EPYC).", "pydefect, finite-size charge corrections, 20 runs: 2 to 3 s each on 4 vCPUs (AMD EPYC), summing to 47 s.", "Its runs, timed or not, include those on the perfect crystal, and the semilocal search for the defect's structures."]}}